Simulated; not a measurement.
{"formula": "Gd2Mo4O15", "space_group": "P-1", "property": "surface energy and band edges", "of": {"face": "(1 0 -1)", "terminations": ["O, with 2 O (out of 3 O) at 0.11 Å, O at 0.87 Å, half a plane of O at 1.38 Å and 2 Mo at 1.61 Å beneath it as cut", "half a plane of O, with O at 0.14 Å, O at 0.87 Å, O at 1.02 Å, O (out of 3 O) at 1.16 Å and MoO at 1.45 Å beneath it as cut"]}, "method": {"name": "r²SCAN on a slab", "program": "dft"}, "notes": ["The cut isn't flat, but goes round some atoms.", "The cut breaks 8.6 Gd–O (2.31 to 2.67 Å) and 0.9 Mo–O (2.19 Å) bonds per nm², for the two new faces together.", "The slab's two sides differ, so its energy and stress are their means, and any pair of numbers is in the order of the terminations.", "The slab is bare and stoichiometric. A learned potential (PET-OMat, with Tb for Gd) chose its cut and starting positions, from which r²SCAN relaxed it, with its middle held.", "The remaining notes are on the crystal's structure and ground state.", "The gap in r²SCAN is typically 20 to 30% too narrow, by our tests.", "r²SCAN can choose the wrong magnetic order, or give one to a crystal that really has none."], "caution": "Some of these results are doubtful; see the notes after them.", "values": {"mean_surface_energy_J_per_m2": null, "ionisation_energy_eV": null, "electron_affinity_eV": null}, "structure": {"cell": {"a": 9.344, "b": 10.924, "c": 11.472, "alpha": 104.42, "beta": 109.26, "gamma": 108.98}, "sites": [["Gd", "2i", 0.2142, 0.5561, 0.5894], ["Gd", "2i", 0.2355, 0.7239, 0.1754], ["Gd", "2i", 0.3358, 0.1598, 0.7981], ["Mo", "2i", 0.0664, 0.3687, 0.2023], ["Mo", "2i", 0.0859, 0.8115, 0.4473], ["Mo", "2i", 0.0885, 0.032, 0.1818], ["Mo", "2i", 0.2666, 0.4823, 0.9188], ["Mo", "2i", 0.4153, 0.2771, 0.5187], ["Mo", "2i", 0.4765, 0.0654, 0.1337], ["O", "1a", 0, 0, 0], ["O", "2i", 0.0301, 0.4349, 0.3419], ["O", "2i", 0.0339, 0.6594, 0.4881], ["O", "2i", 0.0529, 0.4204, 0.8865], ["O", "2i", 0.0954, 0.0049, 0.8013], ["O", "2i", 0.1034, 0.1993, 0.666], ["O", "2i", 0.1085, 0.8783, 0.1671], ["O", "2i", 0.1199, 0.7132, 0.9491], ["O", "2i", 0.1485, 0.2452, 0.2251], ["O", "2i", 0.1892, 0.9655, 0.5939], ["O", "2i", 0.2197, 0.51, 0.1984], ["O", "2i", 0.2271, 0.8078, 0.3774], ["O", "2i", 0.2453, 0.1178, 0.3807], ["O", "2i", 0.2896, 0.5169, 0.7825], ["O", "2i", 0.3259, 0.1103, 0.1653], ["O", "2i", 0.3344, 0.3545, 0.9448], ["O", "2i", 0.3324, 0.786, 0.7524], ["O", "2i", 0.3409, 0.4035, 0.5474], ["O", "2i", 0.3836, 0.6447, 0.0655], ["O", "2i", 0.4156, 0.0596, 0.9602], ["O", "2i", 0.4159, 0.6649, 0.5213], ["O", "2i", 0.4535, 0.9268, 0.198], ["O", "2i", 0.4739, 0.2353, 0.6619]], "relaxed_in": "r²SCAN", "starting_structure": "a measured one from the Crystallography Open Database", "slab": {"atoms": 189, "thickness_A": 24.7, "surface_cell": {"a": 10.92, "b": 11.78, "gamma": 64.7}}}, "ground_state": {"method": "r²SCAN", "program": "dft", "energy_above_hull_meV_per_atom": 0, "magnetic_order": "antiferromagnetic", "kind_of_order_is_decided_in_this_method": false}, "notes_on_the_results": {"notes": ["More than 3.5 Å below the face, neighbouring atoms move 0.6 Å against each other as the slab relaxes, so it may no longer be a piece of this crystal. So its figures are unreliable, and none is given as a value.", "The remaining notes are on the crystal's structure and ground state.", "The magnetic order is undecided, since the lowest states are too close to rank with confidence."], "on_the_method": {"known_error": "None applies, since it gives no value."}}, "run_times": {"this_property": ["The learned potential PET-OMat, first guess at the structure, which DFT may not use (63 atoms): 17 s on 4 vCPUs (AMD EPYC).", "The learned potential PET-OMat, screening and relaxations of candidate slabs, 6 runs: from 9 s (at most 96 atoms) to 23 min (at most 200 atoms, 16 faces) on 16 vCPUs, summing to 37 min.", "r²SCAN relaxation in a fixed cell (126 atoms, 4 k-points, spin-polarised, cell with vacuum, 11 steps): 14 s on one H100 GPU.", "r²SCAN relaxation in a fixed cell, 5 runs (4 k-points, spin-polarised, cell with vacuum): from 5.1 min (126 atoms, 8 steps) to 15 min (189 atoms, 13 steps) on 16 vCPUs (AMD EPYC), summing to 50 min.", "r²SCAN single point, 11 runs (spin-polarised): from 81 s (63 atoms, 18 k-points) to 11 min (189 atoms, 6 k-points, cell with vacuum) on 16 vCPUs, summing to 47 min.", "r²SCAN single point (63 atoms, 12 k-points, spin-polarised): 1.8 min on 4 vCPUs (Intel Xeon 6975P-C).", "r²SCAN single point with band energies, 4 runs (spin-polarised): from 34 s (63 atoms, 8 k-points, bands at 1 k-point) to 15 min (189 atoms, 6 k-points, bands at 14 k-points, cell with vacuum) on 16 vCPUs (AMD EPYC), summing to 43 min.", "HSE06 single point with band energies (63 atoms, 4 k-points, bands at 3 k-points, spin-polarised): 2.4 min on 32 vCPUs (AMD EPYC).", "HSE06 single point (126 atoms, 4 k-points, spin-polarised, cell with vacuum): 7.3 h on 32 vCPUs (Intel Xeon).", "Together these used 281 vCPU-hours and 14 s of an H100.", "These runs were for 3 cuts of its faces together."]}}